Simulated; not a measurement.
{"formula": "Ti3Fe3N", "space_group": "Fd-3m", "property": "magnetic ground state among collinear orders", "method": {"name": "r²SCAN", "program": "dft", "known_error": "On metals of V to Ni other than oxides and halides in our tests, it told rightly whether a magnet has a net moment or is an antiferromagnet in 82 of 96, made strong magnets' net moments 14% too large on average, and gave moments to 13 of 22 that have no magnetic order. Its competing phases and elements may have used any of our builds. Put on one zero, their energies agreed within 0.13 meV per atom in nine of ten, but about one magnetic run in fifty ended in another state."}, "notes": ["The moments are spins alone, and a site's is that within a sphere whose radius is about 0.4 of its atom's shortest bond.", "A label such as Fe1 counts that element's sites, in the structure's order.", "The polarisation is averaged over about 0.1 eV.", "Moments that are too large can reverse the polarisation's sign, as they do in iron.", "In our tests r²SCAN made most magnetic metals' net moments too large, a few by over half. A weak moment can be several times too large, and even a large one may not be real."], "caution": "Some of these results are doubtful; see the notes after them.", "values": {"magnetic_order": "ferromagnetic", "kind_of_order_is_decided_in_this_method": true, "net_moment_μB_per_formula_unit": 4.36, "magnetisation_T": 0.59, "site_moments_μB": {"Ti": -0.44, "Fe1": 2.44, "Fe2": 2.33, "N": 0.04}, "spin_polarisation_at_fermi_level_percent": 14, "list_of_orders": [{"order": "parallel spins", "energy_meV_per_magnetic_atom": 0}, {"order": "spins opposed in 1/4 of the Fe1–Fe2 pairs at 2.40 Å and none of the Fe2–Fe2 pairs at 4.06 Å", "energy_meV_per_magnetic_atom": 119}, {"order": "spins opposed in 1/3 of the Fe1–Fe2 pairs at 2.40 Å and 1/3 of the Fe2–Fe2 pairs at 4.06 Å", "energy_meV_per_magnetic_atom": 208}]}, "structure": {"origin_choice": 2, "cell": {"a": 11.134}, "sites": [["Ti", "48f", 0.4348, 0.125, 0.125], ["Fe", "16c", 0, 0, 0], ["Fe", "32e", 0.2062, 0.2062, 0.2062], ["N", "16d", 0.5, 0.5, 0.5]], "relaxed_in": "r²SCAN", "starting_structure": "a calculated one from the Alexandria database"}, "ground_state": {"method": "r²SCAN", "program": "dft", "energy_above_hull_meV_per_atom": 7}, "notes_on_the_results": {"notes": ["By their coarse meshes of k-points, the list's energies can be several meV off.", "The pairs that N bridges at over 140° are Ti–N–Ti at 4.20 Å (180°), all parallel. The opposed moments on Ti are too small to count in the order's name, and over 0.5 μB they would make it ferrimagnetic.", "This is the lowest state found from 17 collinear starts. The list's distances and energies, per Fe, are from rougher runs with fewer k-points, on the structure relaxed from parallel spins. With the two compared states relaxed and with the full k-points, the best other state lies 114 meV per Fe higher. The list leaves out further states, from +231 up."]}}